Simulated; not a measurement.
{"formula": "Zn5Se4S", "space_group": "R3m", "property": "point defect", "of": {"defect": "N on S's site"}, "method": {"name": "r²SCAN supercell at one k-point, searched from several starting structures in PBEsol, corrected for its size, and set against HSE06's band edges", "program": "VASP 6.6.1, with our DFT code for the band edges and the permittivity, and pydefect 0.10.1 for the correction", "known_error": "Twenty-four acceptors' levels were 0.26 eV from measured ones on average, and mostly too deep; formation energies were 0.5 eV off for Schottky and Frenkel pairs, nearly all in halides, and a like calculation of neutral oxygen vacancies was 0.8 eV off."}, "notes": ["Charges from +1 to −1 were calculated, in a supercell of 70 atoms whose images lie 10.5 Å apart. There, at one mean-value k-point, away from Γ, VASP relaxed eight defect structures with PBEsol, and then, with r²SCAN, the best at each charge that the defect held. A relaxation stops, often at its first step in the second functional, once it is predicted to gain under 4 meV more in the first or 8 meV in the second, and that gain is counted. One that runs out of steps may have up to 50 meV left. The size correction (after Kumagai and Oba) uses a static permittivity of 9.3 to 9.4 by axis.", "N₂ is taken as no richer than at 1000 K and 1 bar, and all else is at 0 K.", "The remaining notes are on the crystal's structure and ground state.", "The gap in r²SCAN is typically 20 to 30% too narrow, by our tests."], "caution": "Some of these results are doubtful; see the notes after them.", "values": {"host_band_gap_eV": 2.45, "stable_charges": [0, -1], "transition_levels": [{"charges": "0/-1", "above_valence_band_eV": 0.11, "below_conduction_band_eV": 2.34, "kind": "shallow acceptor"}], "formation_energy_with_fermi_level_at_valence_band_top_eV": {"+1": 3.08, "0": 2.81, "-1": 2.92}, "formation_energy_with_fermi_level_in_mid_gap_eV": 1.69, "growth_for_these_energies": {"favours_the_defect": "most", "chemical_potentials_from_elements_at_0_K_eV": {"N": -1.03, "S": -1.96}, "in_equilibrium_with": ["the phases into which the crystal would decompose, in its place", "N₂ gas at 1000 K and 1 bar", "elemental Zn", "solid ZnSe from the Materials Project"]}}, "structure": {"cell": {"a": 3.967, "c": 48.6}, "sites": [["Zn", "3a", 0, 0, 0], ["Zn", "3a", 0, 0, 0.1978], ["Zn", "3a", 0, 0, 0.3956], ["Zn", "3a", 0, 0, 0.5988], ["Zn", "3a", 0, 0, 0.7968], ["Se", "3a", 0, 0, 0.1474], ["Se", "3a", 0, 0, 0.5484], ["Se", "3a", 0, 0, 0.7464], ["Se", "3a", 0, 0, 0.9495], ["S", "3a", 0, 0, 0.3476]], "relaxed_in": "r²SCAN", "starting_structure": "a calculated one from the Materials Project"}, "ground_state": {"method": "r²SCAN", "program": "our DFT code", "energy_above_hull_meV_per_atom": 8, "magnetic_order": "none"}, "repeats": [{"of": "the study of a defect", "report": ["With r²SCAN, our DFT code recomputed the charge states that are stable or nearly so, on VASP's structures, with its own PAW files and elemental energies. The conditions of growth, the permittivity and HSE06's shift of the band edges weren't recomputed. Our DFT code's orbitals weren't examined, so VASP's runs decide which states count, and which of them move with a band edge. VASP's values are in brackets. Counting from the valence-band top, it has (0/−1) shallow, about 0.11 eV from the valence-band top by a hydrogen-like model (shallow, about 0.11 eV from the valence-band top by a hydrogen-like model). The defect's formation energy in mid-gap is 1.81 eV (1.69 eV). A shallow level comes from our DFT code's own mass, but the search for a deeper state wasn't repeated.", "VASP finds no donor level, and the states that our DFT code repeated give none. A shallow level is a hydrogen-like estimate from our DFT code's own mass, and the search for a deeper state wasn't repeated."], "run_times": {"this_calculation": ["Our DFT code, r²SCAN single point, 3 runs (70 atoms, 1 k-point): from 48 s (charged cell) to 56 s on 4 vCPUs (AMD EPYC), summing to 2.5 min.", "pydefect, finite-size charge corrections, 2 runs: 3 s each on 4 vCPUs (AMD EPYC).", "Our DFT code, r²SCAN single point with band energies (10 atoms, 100 k-points, bands at 26 k-points): 17 s on 4 vCPUs (AMD EPYC).", "Together these used 12 vCPU-minutes."]}}], "notes_on_the_results": {"notes": ["Aligned by the mean electrostatic potential, HSE06's valence-band top lies 0.34 eV below r²SCAN's, and its conduction-band bottom 0.21 eV above r²SCAN's, whose gap is 1.90 eV with the supercell's settings. Unless it is said below, a deep level stays put while those edges move, so its depth changes by that edge's shift.", "The level (0/−1) is shallow: no deeper state of its hole was found by a search that began in PBEsol, and a hydrogen-like model with a calculated band mass of 0.71 free-electron masses binds it by roughly 0.11 eV. No positive state was found to be stable in the gap (though the crossing (+1/−1) lies only 0.08 eV inside the valence band).", "At a charge of −1, it has 4 Zn at 1.98 Å, where S had 4 Zn at 2.33 to 2.39 Å.", "At a charge of +1 it or the atoms near it can rearrange, but the best such structure that was found misses being stable by 0.27 eV where it comes nearest: it has 1 S at 1.83 Å and 3 Zn at 2.03 Å, where S had 4 Zn at 2.33 to 2.39 Å (of which 1 Zn is now 4.39 Å away), and lies 1.2 Å off the site, and one S atom has moved 1.1 Å towards the defect's site.", "These energies put the crystal 8 meV per atom above its competing phases of other formulas, which is within the functional's error, so it is taken as level with them, which narrows the chemical potentials' range or fixes them.", "Only the nearest neighbours are listed, so longer bonds may be left out. HSE06 often makes so wide a gap too narrow, by a few tenths of an eV or, in the widest, by over 2 eV, so levels may lie further from one edge or both than is given, and one just inside the true gap may be missed. The edges' error also passes into the formation energies of charged states, and of those with a shallow or localised carrier."]}, "run_times": {"this_property": ["Our DFT code, r²SCAN single point (10 atoms, 49 k-points): 9 s on 4 vCPUs (AMD EPYC).", "Our DFT code, HSE06 single point (10 atoms, 49 k-points): 25 s on 16 vCPUs (AMD EPYC).", "Our DFT code, r²SCAN single point with band energies (10 atoms, 100 k-points, bands at 4 k-points): 13 s on 4 vCPUs (AMD EPYC).", "Our DFT code, r²SCAN DFPT Γ-point phonons, permittivity and Born charges with their ground state (10 atoms, 100 k-points, further k-points of its own for the field's response): 76 s on 16 vCPUs (AMD EPYC).", "pydefect, finite-size charge corrections, 7 runs: 2 to 4 s each on 4 vCPUs, summing to 18 s.", "Its runs, timed or not, include those on the perfect crystal, and any on an element, but not those behind its hull of competing phases."]}}